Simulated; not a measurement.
{"formula": "SrCaAgSi3", "space_group": "Fmmm", "property": "electric field gradients and quadrupole couplings", "method": {"name": "r²SCAN", "program": "dft", "known_error": "In our tests on 74 crystals, 83 quadrupole couplings of various elements lay typically 10% from the measured ones, and within 25% four times in five, though small ones can be far off."}, "notes": ["The gradients are for atoms at rest. Vzz is the tensor's principal value of largest size. A coupling is the size of eQVzz/h, for the isotope's tabulated quadrupole moment Q (Stone, IAEA, INDC(NDS)-0833, 2021). A site's number counts its element's sites in the structure's order."], "caution": "Some of these results are doubtful; see the notes after them.", "structure": {"cell": {"a": 8.383, "b": 9.024, "c": 14.443}, "sites": [["Sr", "8h", 0, 0.2491, 0], ["Ca", "8f", 0.25, 0.25, 0.25], ["Ag", "8i", 0, 0, 0.332], ["Si", "8i", 0, 0, 0.1628], ["Si", "16n", 0.2435, 0, 0.082]], "relaxed_in": "r²SCAN", "starting_structure": "a calculated one from the Open Quantum Materials Database"}, "values": {"sites": {"Sr": {"Vzz_1e21_V_per_m2": 0.88, "asymmetry": 0.11, "isotope": "87Sr", "quadrupole_coupling_size_MHz": 6.49, "highest_NQR_line_MHz": 1.08}, "Ca": {"Vzz_1e21_V_per_m2": -0.17, "asymmetry": 0.2, "Vzz_axis": "along b", "isotope": "43Ca", "quadrupole_coupling_size_MHz": 0.172, "highest_NQR_line_MHz": 0.037}, "Ag": {"Vzz_1e21_V_per_m2": 15.3, "asymmetry": 0.01}, "Si1": {"Vzz_1e21_V_per_m2": -1.4, "asymmetry": 0.93}, "Si2": {"Vzz_1e21_V_per_m2": 1.44, "asymmetry": 0.66}}}, "ground_state": {"method": "r²SCAN", "program": "dft", "energy_above_hull_meV_per_atom": 8, "magnetic_order": "none"}, "notes_on_the_results": {"notes": ["At Sr, Ag, Si1 and Si2, a coarser mesh of k-points may change the gradient by up to a quarter, or by 0.04 × 10²¹ V/m² where it is small.", "Where the asymmetry is near 1, Vzz's sign and axis say little."]}, "run_times": {"this_property": ["r²SCAN single point with electric field gradients, 2 runs (12 atoms): 8 s (360 k-points) and 12 s (720 k-points) on 16 vCPUs (AMD EPYC)."]}}